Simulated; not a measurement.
{"material": "amorphous Sb₂₀As₁₃Se₅₆S₁₁", "nominal_atomic_percent": {"As": 13.0, "S": 11.0, "Sb": 20.0, "Se": 56.0}, "how_its_cells_were_made": "A learned potential (a NEP) cooled 6 melts of about 100 atoms (starting temperature 1200 K) at 0.7 K/ps, under 0.3 GPa, and another, PET-MAD, annealed them. VASP, in r²SCAN+rVV10 without spin, then relaxed each glass's atoms and volume at 0 K. The melts were cooled under a load, which was chosen to bring six trial glasses near their measured densities. So fast a quench leaves more disorder than a real glass has, and the composition may really crystallise or unmix.", "cell": "Number 4 of 6. One cell's values scatter about the glass's.", "atoms_in_the_cell": {"As": 13, "S": 11, "Sb": 21, "Se": 57}, "structure": {"method": "A learned potential's quench, last relaxed in r²SCAN+rVV10 by our DFT code.", "cubic_cell_side_angstrom": 14.322, "positions_angstrom": {"As": [[5.09, 6.85, 9.86], [1.06, 9.01, 0.64], [0.28, 13.65, 8.0], [6.23, 4.31, 1.56], [3.92, 11.39, 4.29], [14.12, 7.43, 4.77], [4.74, 1.0, 6.48], [7.35, 3.4, 5.61], [6.45, 11.83, 11.45], [7.2, 7.85, 6.95], [14.21, 5.34, 8.76], [12.26, 11.91, 2.17], [13.6, 2.0, 14.01]], "S": [[3.79, 7.69, 6.6], [11.58, 8.2, 12.09], [7.03, 9.17, 5.09], [8.55, 12.46, 11.82], [10.23, 6.37, 0.06], [0.12, 6.34, 10.77], [3.71, 4.23, 14.15], [1.38, 13.1, 6.11], [7.85, 12.99, 2.62], [2.25, 9.77, 4.18], [8.29, 4.21, 2.54]], "Sb": [[2.23, 9.59, 7.0], [11.35, 3.42, 6.35], [9.33, 13.2, 0.67], [2.9, 5.92, 12.5], [4.93, 12.68, 1.17], [2.2, 1.11, 12.88], [1.82, 12.36, 10.9], [12.1, 5.83, 11.42], [7.71, 1.16, 3.0], [10.1, 13.97, 5.44], [9.38, 9.18, 9.35], [3.71, 9.8, 13.1], [14.04, 14.05, 4.53], [8.25, 7.6, 3.58], [5.47, 0.99, 10.08], [4.0, 7.85, 4.13], [8.86, 14.09, 9.88], [8.58, 8.24, 0.03], [12.12, 8.15, 1.69], [9.46, 3.77, 0.31], [3.62, 4.57, 5.81]], "Se": [[5.87, 2.95, 7.5], [12.94, 9.3, 3.88], [11.88, 9.44, 10.31], [14.1, 2.85, 6.76], [0.01, 6.88, 0.9], [8.79, 12.01, 6.58], [3.81, 10.6, 10.21], [1.33, 1.36, 0.95], [7.73, 1.87, 10.92], [11.52, 14.17, 1.73], [8.83, 6.94, 11.06], [11.19, 6.04, 2.95], [3.3, 8.05, 0.77], [12.54, 11.04, 14.21], [3.73, 4.86, 10.23], [5.42, 10.58, 2.67], [11.35, 2.33, 3.96], [8.22, 1.14, 0.19], [10.68, 0.63, 12.2], [13.7, 12.85, 13.16], [2.59, 5.7, 3.65], [2.49, 8.76, 9.65], [12.44, 13.56, 11.33], [7.37, 5.8, 9.7], [1.15, 9.19, 12.51], [6.55, 13.35, 8.78], [9.34, 9.56, 2.21], [12.26, 12.56, 5.68], [0.12, 11.48, 9.11], [11.79, 5.71, 8.8], [14.11, 2.89, 9.08], [11.31, 2.9, 12.14], [13.48, 3.07, 3.15], [6.79, 9.5, 8.69], [6.6, 7.41, 1.52], [0.6, 3.06, 12.24], [6.46, 0.01, 5.22], [14.2, 8.29, 7.01], [9.01, 4.84, 6.49], [5.41, 2.06, 2.23], [6.29, 10.73, 13.7], [3.29, 13.42, 3.32], [4.42, 2.46, 13.06], [4.9, 13.62, 12.08], [4.64, 11.47, 6.44], [7.15, 4.28, 13.58], [0.24, 12.4, 2.57], [5.94, 5.13, 4.66], [10.34, 1.25, 7.51], [2.26, 14.32, 9.24], [12.0, 6.22, 5.18], [3.16, 2.16, 4.98], [10.16, 11.59, 8.45], [9.65, 7.96, 7.15], [5.17, 7.39, 12.22], [12.91, 3.91, 1.07], [2.7, 11.85, 0.06]]}}, "density": {"method": "The volume that VASP's r²SCAN+rVV10 gave after the learned potential's quench.", "known_error": "It was about 4% under the measured density in 32 chalcogenide glasses and films.", "g_per_cm3": 4.74}, "thermal_conductivity": {"method": "Calculated by the harmonic theory of Allen and Feldman, in r²SCAN+rVV10 without spin, by our plane-wave PAW DFT code. That relaxed the cell's atoms again at its volume, to 0.003 eV/Å, and found its force constants by perturbation theory, at 300 eV and Γ. They were interpolated to 4×4×4 wavevectors. The long-ranged forces of the Born charges are left out in this cell, where the filled and empty levels at that k-point, which may be a defect's, lie within 0.5 eV, and the levels there are smeared by 0.05 eV. A mode's diffusivity sums its couplings to the others by the heat flux, and we gave that sum's delta function a Gaussian's standard deviation of 0.36 meV, which is four spacings of the lower half of the modes. The modes have Bose–Einstein statistics, and the structure is frozen at every temperature. Anharmonicity, the long free paths of sound waves, any electrons' heat and a film's interfaces are left out.", "known_error": "It usually reads low, and it failed its check on changes. For about 35 chalcogenide glasses and films at room temperature, it gave a median of about 0.75 of the measured value, and 0.6 to 1.15 for eight in ten. Most bulk selenides read about 0.7, as did Ge₂Sb₂Te₅, the best-measured film, while one laboratory's films and two Te-rich glasses mostly read high. It followed the changes among bulk Ge–Ga–Se glasses, but among like tellurides it did worse than assuming none. Other temperatures are unchecked, and many such glasses soften or crystallise below 600 K.", "at_300_k_w_per_m_k": 0.146, "along_x_y_and_z_at_300_k_w_per_m_k": [0.144, 0.141, 0.154], "by_temperature_w_per_m_k": {"100 K": 0.134, "150 K": 0.141, "200 K": 0.144, "250 K": 0.145, "300 K": 0.146, "400 K": 0.147, "500 K": 0.147, "600 K": 0.148}}, "run_times": ["r²SCAN+rVV10 relaxation, perturbation theory and Allen–Feldman sums in our DFT code (102 atoms): 1,120 s on 16 vCPUs (AMD EPYC)."]}